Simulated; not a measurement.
{"title": "Self-diffusion of Si in CoSi₂, by Si vacancies", "series": ["Guests in CoSi₂, on the Si site"], "method": "Plane-wave PAW DFT in our DFT code, in a neutral periodic cell of the ideal crystal, of fixed size, at 0 K, with no zero-point energy or spin–orbit coupling. The learned potential PET-OMat-S 1.0 proposed starting structures, and gives none of the values. r²SCAN relaxed them with quicker settings: a 2×2×2 k-mesh, a smearing of 0.2 eV, coarser grids, larger cores for a host's late metals, and plane waves that fade out around 390 eV. r²SCAN's energies are single points at those structures, on a 5×5×5 mesh (interpolated from a coarser one) with that cutoff at 510 eV and a search for lower electronic and magnetic states, and are extrapolated from a smearing of 0.1 eV to none. PBEsol, RPBE and optB86b-vdW gave single points on the coarse mesh, with spin only where r²SCAN has moments and with those structures stretched to each one's own lattice, and take r²SCAN's correction for the mesh.", "search": "The potential found 11 forms and tried 52 paths between them. r²SCAN then made 12 relaxations, screened the saddles that could matter by single points, and made 4 climbing-image elastic bands, from bent starts. No saddle's vibrations were calculated. The search allows one vacancy, within 4.8 Å of the guest, and at most one host atom on a wrong site, so it leaves out clusters of vacancies. This is diffusion through the perfect lattice, while in a real film grain boundaries are often much faster.", "definitions": "The guest is one marked atom of the host's. The migration barrier is the highest saddle of the lowest path found on which the guest can travel without end, over the defect's lowest form. The activation energy also has the cost of making the vacancy. A removed host atom goes to a reservoir at either of two limits. Each is where the host meets that pure element (hexagonal close-packed Co; diamond-cubic Si) or, if that comes first, where the other element's vacancies cost nothing. Each method has its own limits, which are named as in r²SCAN. These are outer bounds, which ignore antisites, the host's other compounds and any that the guest would form. A relaxation volume is by how much the defect would swell a free crystal, and directions are on the conventional cell's three axes.", "known_errors": "Against measurements, the main method's activation energies with equilibrium vacancies, taken at a pure element's chemical potential or midway between the two and not at these records' narrower limits, were 51% off on average (2.25 eV, and at worst 101% too high, for Mo in MoSi₂) for 10 cases in TiC, ZrC, NbC, NiAl, MoSi₂, TiSi₂, CoSi₂ and TiN, and 9 were too high. That misses our mark for the values. The other functionals erred alike. The cell's size and the search's limits explain a part. The rest, which wasn't tested, is probably that real samples are off stoichiometry, and diffuse by clusters of defects or along boundaries. So diffusion in a real film may be many decades faster. The barrier wasn't checked apart from the other terms. In tests, a final mesh 1.6 times as dense moved 9 barriers by 0.01 eV on average (0.4% of their size, and 0.03 eV at most), and 21 vacancies' formation energies by 0.03 eV on average (1.4% of their size, and 0.13 eV at most). Cells of twice the size moved 14 barriers by 0.09 eV on average (3.0% of their size, and 0.39 eV at most), and 12 vacancies' formation energies by 0.07 eV on average (2.3% of their size, and 0.29 eV at most). VASP in our DFT code's place moved 7 barriers by 0.01 eV on average (0.3% of their size, and 0.02 eV at most), and 4 vacancies' formation energies by 0.01 eV on average (0.3% of their size, and 0.02 eV at most). The search can miss a lower path or form. Of 53 routes that a test searched again, twice as hard and with other potentials, 4 ended with a saddle or a resting form over 0.1 eV lower, and 2 with one that much higher, by up to 23% of the barrier. ", "doubts": ["Some of these results are doubtful; see the notes after them."], "host": {"name": "CoSi₂", "structure": "fluorite", "space_group": "Fm-3m (225)", "r²SCAN lattice constants, Å": [5.316, 5.316, 5.316], "r²SCAN bulk modulus, GPa": 197, "supercell": "192 sites, at least 15.04 Å from their images", "formation energy, eV per atom": {"r²SCAN": -0.41, "PBEsol": -0.58, "RPBE": -0.41, "optB86b-vdW": -0.45}, "r²SCAN mean Bader charges, e": {"Co": -1.16, "Si": 0.58}, "r²SCAN chemical potentials, in eV from the pure elements'": {"Co-rich": {"Co": 0.0, "Si": -0.62}, "Si-rich": {"Co": -1.23, "Si": 0.0}}}, "values": {"migration barrier, eV": {"r²SCAN": 1.93, "PBEsol": 1.77, "RPBE": 1.67, "optB86b-vdW": 1.69}, "vacancy's formation energy, eV": {"against pure Si": {"r²SCAN": 2.34, "PBEsol": 2.58, "RPBE": 2.0, "optB86b-vdW": 2.21}, "Co-rich": {"r²SCAN": 1.73, "PBEsol": 1.71, "RPBE": 1.38, "optB86b-vdW": 1.54}, "Si-rich": {"r²SCAN": 2.34, "PBEsol": 2.58, "RPBE": 2.0, "optB86b-vdW": 2.21}}, "activation energy with equilibrium vacancies, eV": {"Co-rich": {"r²SCAN": 3.66, "PBEsol": 3.48, "RPBE": 3.06, "optB86b-vdW": 3.23}, "Si-rich": {"r²SCAN": 4.27, "PBEsol": 4.35, "RPBE": 3.68, "optB86b-vdW": 3.9}}, "directions": "That barrier is for travel in all three dimensions.", "agreement": "r²SCAN, PBEsol, RPBE and optB86b-vdW put the migration barrier from 1.67 to 1.93 eV, a spread of 13% of r²SCAN's value."}, "rates": {"about": "Each is log₁₀ of a rate in s⁻¹, as ν exp(−E/kT) with that functional's energy. ν is 6.6 THz, the frequency in a sine-shaped well of the limiting hop's r²SCAN height, length and mass. That leaves out the entropy and the number of equivalent hops, which can add two or more decades, and an error of 0.1 eV is 0.75 decades at 400 °C.", "one vacancy's passages over the highest saddle": {"100 °C": {"r²SCAN": -13.2, "PBEsol": -11.1, "RPBE": -9.8, "optB86b-vdW": -10.0}, "400 °C": {"r²SCAN": -1.6, "PBEsol": -0.4, "RPBE": 0.3, "optB86b-vdW": 0.2}, "800 °C": {"r²SCAN": 3.8, "PBEsol": 4.5, "RPBE": 5.0, "optB86b-vdW": 4.9}}}, "the lowest form, in r²SCAN": {"form": "The guest is on a site of Si, 0.03 Å from its centre. Empty site: Si (3.7 Å from the guest).", "guest's nearest atoms' distances, Å": {"Co": [2.3, 2.3, 2.3, 2.34], "Si": [2.61, 2.64, 2.64, 2.65, 2.68, 2.68]}, "guest's Bader charge, e": 0.54, "guest's Bader volume, Å³": 12.2, "guest's moment, μB": 0.0, "relaxation volume, Å³": -5.1, "atoms around the guest (x y z from it, Å)": "Co 1.33 1.30 -1.36; Co 1.33 -1.36 1.30; Co -1.34 -1.33 -1.33; Co -1.25 1.39 1.39; Si -2.61 0.04 0.04; Si -0.01 2.64 -0.06; Si -0.01 -0.06 2.64; Si 2.65 -0.02 -0.02; Si -0.01 -2.68 -0.02; Si -0.01 -0.02 -2.68"}, "the highest saddle, in r²SCAN": {"on a hop in which": "an atom of Si moves 2.74 Å", "that atom's nearest atoms' distances, Å": {"Co": [2.12, 2.12, 2.61, 2.61], "Si": [2.73, 2.74, 2.74, 2.74]}, "guest's nearest atoms' distances, Å": {"Co": [2.29, 2.29, 2.3, 2.31], "Si": [2.59, 2.62, 2.64, 2.65, 2.7]}, "guest's Bader charge, e": 0.52, "guest's Bader volume, Å³": 12.8, "guest's moment, μB": 0.0, "relaxation volume, Å³": -3.1, "atoms around the guest (x y z from it, Å)": "Co -1.40 1.26 1.31; Co 1.36 -1.30 1.31; Co -1.33 -1.28 -1.38; Co 1.25 1.52 -1.22; Si 0.01 -2.59 -0.03; Si 0.00 0.00 2.62; Si 0.00 0.11 -2.64; Si 2.65 0.11 0.01; Si -2.69 0.01 -0.07; Si -0.37 3.12 1.31"}, "path": {"about": "Energies here are r²SCAN's with the quicker settings, over form A, which is the lowest with the final ones. These hops can be repeated without end, and each round advances the guest by 1.88 Å along [0 1 -1] on average.", "forms": {"A": {"energy, eV": 0.0, "form": "The guest is on a site of Si, 0.03 Å from its centre. Empty site: Si (3.7 Å from the guest)."}, "B": {"energy, eV": 0.0, "form": "The guest is on a site of Si, 0.05 Å from its centre. Empty site: Si (2.7 Å from the guest)."}}, "hops": [{"from": "A", "to": "B", "in which": "an atom of Si moves 2.74 Å", "top, eV": 1.92}, {"from": "B", "to": "B", "in which": "the guest moves 2.75 Å", "top, eV": 1.91}, {"from": "B", "to": "A", "in which": "an atom of Si moves 2.74 Å", "top, eV": 1.92}]}, "notes_on_the_results": {"doubts": ["A host atom's hop limits the path, and atoms can take wrong sites well under its top. Cycles with two host atoms on wrong sites weren't tried, so the barrier is an upper bound."]}, "run_times": ["r²SCAN relaxation of the perfect supercell, in our DFT code (192 atoms): 121 s on 16 vCPUs (AMD EPYC).", "r²SCAN single points at the full cutoff, on the fine mesh with a search for lower electronic states, and on the coarse mesh, in our DFT code, 6 runs (191 to 192 atoms): 898 to 1,347 s each on 32 vCPUs (AMD EPYC).", "single points in PBEsol, RPBE, optB86b-vdW, in our DFT code, 3 runs (191 to 192 atoms): 211 to 851 s each on 8 vCPUs (AMD EPYC).", "relaxations of a reference crystal or molecule in each functional, in our DFT code, 6 runs (2 to 8 atoms): 6 to 29 s each on 8 vCPUs (AMD EPYC).", "a search for forms and paths with the learned potential PET-OMat-S 1.0, which only proposes structures (191 atoms): 1,014 s on 8 vCPUs (Intel Xeon).", "a stretch of the search for the lowest path, which is many r²SCAN relaxations and elastic bands, in our DFT code (191 atoms): 2,053 s on 16 vCPUs (AMD EPYC).", "a search for single sites' forms with the learned potential PET-OMat-S 1.0, which only proposes structures (191 atoms): 312 s on 4 vCPUs (AMD EPYC).", "r²SCAN relaxations of one site, in our DFT code (191 atoms): 213 s on 8 vCPUs (AMD EPYC)."]}